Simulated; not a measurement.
{"formula": "CdZnTe2", "space_group": "Cm", "property": "point defect", "of": {"defect": "Zn vacancy", "site": ["Zn", "2a", 0.4921, 0, 0.4873]}, "method": {"name": "HSE06 supercell at one k-point, with the atoms held where r²SCAN+rVV10 left them after a search in PBEsol, and corrected for its size", "program": "VASP 6.6.1, with our DFT code for the band gap and the permittivities, and pydefect 0.10.1 for the correction", "known_error": "This sort of defect wasn't checked systematically, but donors' levels deeper than 0.1 eV were 0.3 eV from measured ones on average, and anion vacancies' 0.5 eV; it binds localised holes less deeply than our study in r²SCAN, by up to 2 eV in the widest gaps."}, "notes": ["Charges from +4 to −2 were calculated, in a supercell of 48 atoms whose images lie 10.6 Å apart. There, at one mean-value k-point, away from Γ, VASP relaxed 33 defect structures with PBEsol, and then, with r²SCAN+rVV10, the best at each charge that the defect held. A relaxation stops, often at its first step in the second functional, once it is predicted to gain under 4 meV more in the first or 8 meV in the second, and that gain is counted. One that runs out of steps may have up to 50 meV left. The size correction (after Kumagai and Oba) uses a static permittivity of 10.0 to 10.6 by axis. Of two sites it is on the one that is lowest at a charge of −2, by 0.00 eV in PBEsol. Its other charges were started only there, and on another site its levels may differ.", "The remaining notes are on the crystal's structure and ground state.", "The gap in r²SCAN+rVV10 is typically 20 to 30% too narrow, by our tests.", "With spin–orbit coupling a gap in r²SCAN+rVV10 is usually too narrow, so it needn't be nearer the real one than the gap without."], "caution": "Some of these results are doubtful; see the notes after them.", "values": {"host_band_gap_eV": 1.84, "stable_charges": [2, 0, -1, -2], "transition_levels": [{"charges": "+2/0", "above_valence_band_eV": 0.18, "below_conduction_band_eV": 1.66}, {"charges": "0/-1", "above_valence_band_eV": 0.42, "below_conduction_band_eV": 1.42}, {"charges": "-1/-2", "above_valence_band_eV": 0.56, "below_conduction_band_eV": 1.28}]}, "structure": {"cell": {"a": 16.469, "b": 4.433, "c": 7.714, "beta": 117.39}, "sites": [["Cd", "2a", 0, 0, 0], ["Cd", "2a", 0.2414, 0, 0.9093], ["Zn", "2a", 0.4921, 0, 0.4873], ["Zn", "2a", 0.7496, 0, 0.4172], ["Te", "2a", 0.0501, 0, 0.6985], ["Te", "2a", 0.3097, 0, 0.3185], ["Te", "2a", 0.5676, 0, 0.248], ["Te", "2a", 0.8088, 0, 0.7966]], "relaxed_in": "r²SCAN+rVV10", "starting_structure": "a calculated one from the Alexandria database"}, "ground_state": {"method": "r²SCAN+rVV10", "program": "our DFT code", "energy_above_hull_meV_per_atom": 19, "magnetic_order": "none"}, "notes_on_the_results": {"notes": ["VASP then ran HSE06 on seven of the defect's structures and on the perfect cell, with the atoms held. Those are the states that were stable in r²SCAN or might become so, and the hybrid hasn't tested any other charge. The valence-band top is the perfect cell's highest level, moved by r²SCAN's step from its k-point to the true top, and the gap of 1.8 eV is HSE06's by our DFT code. These values leave out spin–orbit coupling, which narrows the ground state's gap by 0.25 eV.", "As the Fermi level rises through the gap, the defect's charge goes from +2 to 0, then −1, then −2. (+2/0) lies 0.18 eV above the valence-band top and 1.66 eV below the conduction-band bottom. It takes more than one electron at once (negative U), and there the charge +1 lies 0.79 eV higher. (0/−1) lies 0.42 eV above the valence-band top and 1.42 eV below the conduction-band bottom. (−1/−2) lies 0.56 eV above the valence-band top and 1.28 eV below the conduction-band bottom.", "Counting from the valence-band top, the study from r²SCAN+rVV10's energies, in the same gap, has (+2/0) at 0.01 eV; (0/−1) unsettled at 0.08 eV; (−1/−2) at 0.62 eV. That study's energy at a charge of −1 isn't plain r²SCAN's, whose self-interaction tends to spread a carrier. The trapped hole's energy is taken from its orbital, as calculated in the same structure without that carrier.", "At a charge of −2, its 4 nearest Te (at first 2.66 Å away) move about 0.15 Å inwards. At a charge of −1, with one unpaired electron and 50% of the atoms' spin on three Te, its 4 nearest Te (at first 2.66 Å away) move about 0.15 Å inwards. At a charge of 0, its 4 nearest Te (at first 2.66 Å away) move by 0.1 to 0.6 Å inwards, and two Te have formed a bond of 2.84 Å. At a charge of +2, one Te atom nearby moves 3.2 Å, into the empty site, and then has 3 Te at 2.83 to 2.96 Å.", "With self-interaction taken out, the study in r²SCAN traps a hole 0.62 eV from the valence-band top, at a charge of −1. Methods can differ by half an eV or more on such a carrier, even on one structure.", "At a charge of 0 or above, the vacancy's holes can bond the anions around it in many ways. So further starting structures brought those anions together, or moved one towards the empty site. The most promising new structures, if any, were also relaxed in r²SCAN+rVV10, and count where it finds them clearly lower. A still lower one isn't ruled out. That near the valence-band top, and at so high a charge, (+2/0) may not lie in the gap at all, given the error of the correction for the cell's size.", "At a charge of +2 it has in effect become Te on Zn's site beside a vacancy of Te. No barrier to that change was calculated, so a plain vacancy may persist, with other levels. Only the nearest neighbours are listed, so longer bonds may be left out.", "The charge −1 is stable by only 0.07 eV, which is within this method's error, so it may not be stable at all.", "The remaining notes are on the crystal's structure and ground state.", "Another structure of this formula, one from the Materials Project in space group I-42d, lies 15 meV per atom below the crystal."]}, "run_times": {"this_property": ["Our DFT code, r²SCAN single point, 2 runs (8 atoms): 11 s (45 k-points) and 26 s (160 k-points) on 4 vCPUs (AMD EPYC).", "Our DFT code, r²SCAN single point with band energies, 2 runs (8 atoms, 45 k-points): 12 s (bands at 5 k-points) and 32 s (bands at 92 k-points) on 4 vCPUs (AMD EPYC).", "Our DFT code, HSE06 single point (8 atoms, 72 k-points): 2.5 min on 16 vCPUs (AMD EPYC).", "Our DFT code, r²SCAN single point with band energies (8 atoms, 80 k-points, bands at 4 k-points): 19 s on 4 vCPUs (AMD EPYC).", "Our DFT code, r²SCAN DFPT Γ-point phonons, permittivity and Born charges with their ground state (8 atoms, 96 k-points, 450-point k-mesh for the density and further k-points of its own for the field's response): 2.1 min on 16 vCPUs (AMD EPYC).", "pydefect, finite-size charge corrections, 40 runs: 2 to 3 s each on 4 vCPUs (AMD EPYC), summing to 1.7 min.", "Its runs, timed or not, include those on the perfect crystal, and the semilocal search for the defect's structures."]}}